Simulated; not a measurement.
{"formula": "MgBeS2", "space_group": "Cm", "property": "electric field gradients and quadrupole couplings", "method": {"name": "r²SCAN", "program": "dft", "known_error": "In our tests on 74 crystals, 83 quadrupole couplings of various elements lay typically 10% from the measured ones, and within 25% four times in five, though small ones can be far off."}, "notes": ["The gradients are for atoms at rest. Vzz is the tensor's principal value of largest size. A coupling is the size of eQVzz/h, for the isotope's tabulated quadrupole moment Q (Stone, IAEA, INDC(NDS)-0833, 2021). A site's number counts its element's sites in the structure's order.", "The remaining notes are on the crystal's structure and ground state.", "The gap in r²SCAN is typically 20 to 30% too narrow, by our tests."], "caution": "Some of these results are doubtful; see the notes after them.", "structure": {"cell": {"a": 12.232, "b": 3.672, "c": 6.567, "beta": 99.01}, "sites": [["Mg", "2a", 0, 0, 0], ["Mg", "2a", 0.2405, 0, 0.7218], ["Be", "2a", 0.4886, 0, 0.478], ["Be", "2a", 0.7478, 0, 0.2447], ["S", "2a", 0.2009, 0, 0.0758], ["S", "2a", 0.4408, 0, 0.772], ["S", "2a", 0.6644, 0, 0.5063], ["S", "2a", 0.9237, 0, 0.3229]], "relaxed_in": "r²SCAN", "starting_structure": "a calculated one from the Alexandria database"}, "values": {"sites": {"Mg1": {"Vzz_1e21_V_per_m2": -0.62, "asymmetry": 0.77, "Vzz_axis": "at 51° to its shortest bond (to S)", "isotope": "25Mg", "quadrupole_coupling_size_MHz": 2.98, "highest_NQR_line_MHz": 0.819}, "Mg2": {"Vzz_1e21_V_per_m2": -0.94, "asymmetry": 0.18, "Vzz_axis": "at 50° to its shortest bond (to S)", "isotope": "25Mg", "quadrupole_coupling_size_MHz": 4.51, "highest_NQR_line_MHz": 1.34}, "Be1": {"Vzz_1e21_V_per_m2": -0.075, "asymmetry": 0.61, "isotope": "9Be", "quadrupole_coupling_size_MHz": 0.096, "highest_NQR_line_MHz": 0.051}, "Be2": {"Vzz_1e21_V_per_m2": -0.115, "asymmetry": 0.73, "isotope": "9Be", "quadrupole_coupling_size_MHz": 0.147, "highest_NQR_line_MHz": 0.08}, "S1": {"Vzz_1e21_V_per_m2": 3.68, "asymmetry": 0.98, "isotope": "33S", "quadrupole_coupling_size_MHz": 6.17, "highest_NQR_line_MHz": 3.55}, "S2": {"Vzz_1e21_V_per_m2": 3.4, "asymmetry": 0.87, "isotope": "33S", "quadrupole_coupling_size_MHz": 5.7, "highest_NQR_line_MHz": 3.19}, "S3": {"Vzz_1e21_V_per_m2": -4.64, "asymmetry": 0.48, "isotope": "33S", "quadrupole_coupling_size_MHz": 7.79, "highest_NQR_line_MHz": 4.04}, "S4": {"Vzz_1e21_V_per_m2": -2.94, "asymmetry": 0.66, "isotope": "33S", "quadrupole_coupling_size_MHz": 4.93, "highest_NQR_line_MHz": 2.64}}}, "ground_state": {"method": "r²SCAN", "program": "dft", "energy_above_hull_meV_per_atom": 82, "magnetic_order": "none"}, "notes_on_the_results": {"notes": ["Where the asymmetry is near 1, Vzz's sign and axis say little."]}, "run_times": {"this_property": ["r²SCAN single point with electric field gradients (8 atoms, 270 k-points): 13 s on 4 vCPUs (AMD EPYC)."]}}